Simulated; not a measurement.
{"formula": "LaPtGe", "space_group": "I4_1md", "property": "surface energy and work function", "of": {"face": "(1 0 1)", "terminations": ["La, with Pt at 0.68 Å beneath it as cut", "La, with Ge at 0.70 Å beneath it as cut"]}, "method": {"name": "r²SCAN on a slab", "program": "dft", "known_error": "In our r²SCAN tests, work functions were 0.2 eV too low on average and up to 0.7 (37 faces of 16 crystals), and five elements' mean surface energies within 21% of measurement; compounds' are untested."}, "notes": ["The surface stress is rough: in our test on one face of a metal, it went from 0.8 to 1.9 N/m with the mesh and the thickness.", "The cut breaks 14.9 La–Ge (3.27 to 3.33 Å), 14.9 La–Pt (3.28 to 3.29 Å) and 3.0 Pt–Ge (2.49 Å) bonds per nm², for the two new faces together.", "The slab's two sides differ, so its energy and stress are their means, and any pair of numbers is in the order of the terminations.", "The slab is bare and stoichiometric. A learned potential (PET-OMat) chose its cut and starting positions, from which r²SCAN relaxed it, with its middle held. A reconstruction may have been missed, and no other thickness was tried.", "The values leave out spin–orbit coupling."], "values": {"mean_surface_energy_J_per_m2": 1.24, "work_function_eV": [2.77, 2.91], "mean_tensile_surface_stress_averaged_over_directions_N_per_m": 0.8, "outer_atoms_move_out_from_slab_middle_A": [{"La": -0.32}, {"La": -0.34}]}, "structure": {"cell": {"a": 4.289, "c": 15.044}, "sites": [["La", "4a", 0, 0, 0], ["Pt", "4a", 0, 0, 0.4146], ["Ge", "4a", 0, 0, 0.5808]], "relaxed_in": "r²SCAN", "starting_structure": "a calculated one from the Materials Project", "slab": {"atoms": 24, "thickness_A": 16.5, "surface_cell": {"a": 4.29, "b": 8.11, "gamma": 105.3}}}, "ground_state": {"method": "r²SCAN", "program": "dft", "energy_above_hull_meV_per_atom": 0, "magnetic_order": "none"}, "notes_on_the_results": {"notes": ["Another cut of this face gives 1.28 J/m², as the mean of its two sides."]}, "run_times": {"this_property": ["The learned potential PET-OMat, first guess at the structure, which DFT may not use (6 atoms): 8 s on 4 vCPUs (AMD EPYC).", "The learned potential PET-OMat, screening and relaxations of candidate slabs, 3 runs (at most 112 atoms): from 35 s (1 face) to 1.7 min (12 faces) on 16 vCPUs, summing to 3.1 min.", "r²SCAN relaxation in a fixed cell, 5 runs (cell with vacuum): from 15 s (12 atoms, 81 k-points, 4 steps) to 5.5 min (48 atoms, 25 k-points, 6 steps) on 16 vCPUs (AMD EPYC), summing to 10 min.", "r²SCAN single point, 7 runs: from 20 s (12 atoms, 169 k-points, cell with vacuum) to 4.4 min (48 atoms, 49 k-points, cell with vacuum) on 16 vCPUs (AMD EPYC), summing to 11 min.", "r²SCAN single point, 3 runs (6 atoms): from 94 s (1,521 k-points) to 2.9 min (1,512 k-points) on 4 vCPUs (AMD EPYC), summing to 7.2 min.", "Together these used 7.0 vCPU-hours.", "These runs were for 5 cuts of its faces together."]}}